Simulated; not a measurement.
{"formula": "LaYNiPt", "space_group": "Amm2", "property": "orbital make-up of the electronic states", "method": {"name": "r²SCAN, with Löwdin's projections of the states", "program": "our DFT code", "known_error": "In our tests on 61 crystals, our DFT code and VASP agreed within 0.05 eV on a centre and 1 point on a share nine times in ten, but another choice of orbitals often changes a share by 10 to 60% of itself, and typically moves a centre by 0.1 eV, or by 0.3 for an early metal's d and 0.7 for a metal's p."}, "notes": ["Our DFT code projects the states on free atoms' orbitals, made orthogonal by Löwdin's method, and our own script averages over energy, so counts and shares are approximate.", "A shell's centre is the mean energy of the middle 80% of its filled states, over all its element's atoms, and its marks are the means around their 10% and 90% points. Its count includes its share of the bonds, so a formally empty shell has one too.", "Energies are from the Fermi level, and states are counted down to −12 eV, or −17 for La 5d and Y 4d. A shell may have gaps between its marks, so its centre is a mean and needn't be a level. Weight in a distant band can pull a mark far out, and the centre too.", "Densities of states are of both spins, and are converged to about 5%, except beside narrow peaks and in dips. Those at the Fermi level are averaged over about 0.1 eV, so beside a steep edge they take in its tail.", "The rest of the states lies in shells that aren't named, such as most elements' outer s, or in no orbital, as between the atoms. Most metals' empty p shells aren't projected on, so their neighbours' counts and shares take in part of that weight.", "The d shells of La and Y are wide enough to take in part of the neighbours' states, so their weight in the filled states and at the Fermi level can be too high.", "The f shell of La is empty in the free atom, so its count is mixed in from other states, and its weight in the filled states and at the Fermi level depends much on the projection.", "These states are calculated without spin–orbit coupling, which would split Pt 5d."], "structure": {"cell": {"a": 4.358, "b": 3.836, "c": 10.812}, "sites": [["La", "2a", 0, 0, 0], ["Y", "2b", 0.5, 0, 0.2742], ["Ni", "2b", 0.5, 0, 0.5602], ["Pt", "2a", 0, 0, 0.7198]], "relaxed_in": "r²SCAN", "starting_structure": "a calculated one from the Alexandria database"}, "values": {"filled_shells": {"La 5d": {"electrons_per_atom": 2.4, "centre_eV": -2.32, "lower_mark_eV": -4.5, "upper_mark_eV": -0.3}, "La 4f": {"electrons_per_atom": 0.2, "centre_eV": -1.86, "lower_mark_eV": -3.9, "upper_mark_eV": -0.2}, "Y 4d": {"electrons_per_atom": 1.9, "centre_eV": -2.37, "lower_mark_eV": -4.6, "upper_mark_eV": -0.2}, "Ni 3d": {"electrons_per_atom": 8.9, "centre_eV": -1.61, "lower_mark_eV": -2.5, "upper_mark_eV": -1.2}, "Pt 5d": {"electrons_per_atom": 9.0, "centre_eV": -3.64, "lower_mark_eV": -4.3, "upper_mark_eV": -2.3}}, "states_at_the_fermi_level_per_eV_per_atom": 0.73, "mean_states_per_eV_per_atom_in_ranges_from_the_fermi_level": {"−1.5 to 0 eV": 1.01, "−0.3 to 0 eV": 0.72, "0 to 0.3 eV": 0.78, "0 to 1.5 eV": 0.88}, "shares_at_the_fermi_level_percent": {"Y 4d": 29, "La 5d": 29, "Ni 3d": 10, "Pt 5d": 5, "La 4f": 3, "the rest": 24}, "states_at_the_fermi_level_per_eV_per_atom_of_its_element": {"La 5d": 0.84, "La 4f": 0.095, "Y 4d": 0.84, "Ni 3d": 0.29, "Pt 5d": 0.13}}, "ground_state": {"method": "r²SCAN", "program": "our DFT code", "energy_above_hull_meV_per_atom": 26, "magnetic_order": "none"}, "notes_on_the_results": {"notes": ["Within 1.5 eV of the Fermi level the density of states, per eV and atom and averaged over about 0.1 eV, is highest (3.56) at −1.45 eV. It stays above half of that from −1.93 to −1.23 eV, which reaches beyond those 1.5 eV. Within 1.5 eV of the Fermi level it is lowest (0.17) at −1.00 eV."]}, "run_times": {"this_property": ["Our DFT code, r²SCAN single point with density of states (4 atoms, 800 k-points, 4,860-point k-mesh for the density of states): 29 s on 16 vCPUs (AMD EPYC)."]}}